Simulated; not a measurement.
{"formula": "BaCuF4", "space_group": "Cmc2_1", "property": "vacancy", "of": {"defect": "Ba vacancy", "charge": 0}, "method": {"name": "r²SCAN supercell, relaxed in a fixed cell", "program": "dft", "known_error": "In 25 pure metals the vacancy's energy was 0.3 eV from the measured one on average and up to 1.1 eV off, and five vacancies other than O's in compounds with a gap were 0.2 to 1.1 eV too low; no alloy or metallic compound was checked, and of magnetic compounds only two oxides, whose O vacancies were 0.3 and 0.9 eV too high."}, "notes": ["It is in an antiferromagnetic supercell of 96 atoms that repeats every 11.0 Å.", "In the compound the chemical potential of Ba is at most its element's, and wherever it is lower, the vacancy costs less by as much.", "Only the neutral defect was calculated, though in a crystal with a gap a charged one may cost less.", "The remaining notes are on the crystal's structure and ground state.", "r²SCAN can choose the wrong magnetic order, or give one to a crystal that really has none."], "caution": "Some of these results are doubtful; see the notes after them.", "structure": {"cell": {"a": 4.536, "b": 13.861, "c": 5.481}, "sites": [["Ba", "4a", 0, 0.1339, 0], ["Cu", "4a", 0, 0.4057, 0.0227], ["F", "4a", 0, 0.0717, 0.5181], ["F", "4a", 0, 0.3009, 0.2407], ["F", "4a", 0, 0.3238, 0.7494], ["F", "4a", 0, 0.4817, 0.3193]], "relaxed_in": "r²SCAN", "starting_structure": "a measured one from the Crystallography Open Database"}, "values": {"formation_energy_with_its_atom_put_in_its_element_eV": 10.08, "the_same_with_no_atom_moved_eV": 11.64, "element_as": "bcc Ba (space group Im-3m)", "change_of_net_moment_muB": null}, "ground_state": {"method": "r²SCAN", "program": "dft", "energy_above_hull_meV_per_atom": 0, "magnetic_order": "antiferromagnetic"}, "notes_on_the_results": {"notes": ["Relaxing moves the nearest atoms: 11 F by 0.07 to 0.39 Å outwards.", "It has a net moment of 1.11 μB. This cell's electrons don't divide between the spins in whole numbers, as a lone defect's would, so its moment is unsure. The crystal's gap in r²SCAN is 1.20 eV, and the vacancy leaves 2.0 empty states in it, about 0.7 eV above the valence band, and 2.0 holes in the valence band or near it. Further empty levels lie down to about 0.3 eV under the conduction band. Electrons or holes crowd the band of so small a cell, and an estimate of that, 0.27 eV, has been taken off the energy. Even so, the vacancy's energy can lie 0.5 eV from a lone one's.", "Many real oxides, nitrides and halides trap a hole on one or two anions beside a cation's vacancy, and a functional without exact exchange tends to spread it. So such a vacancy's empty levels may lie much deeper in the gap, and nothing here shows that it is a shallow acceptor.", "A learned potential (PET-OMat) gave DFT its first guess, and found no other low minimum by pushing the atoms around this vacancy. Four further starting structures for DFT had a new bond between two of the vacancy's anions. One of those gave the lowest form, though those anions moved apart again. Also relaxed: the same site from its first guess, 0.02 eV higher (its largest move is F's 0.42 Å).", "The remaining notes are on the crystal's structure and ground state.", "Learned potentials relaxed some other structures of this formula and put them higher, and DFT didn't calculate them, so one may still be lower.", "Without a U, the gap in r²SCAN of a compound with moments on an open d shell can be several times too narrow."]}, "run_times": {"this_property": ["The learned potential PET-OMat, relaxations of a supercell with a vacancy (95 atoms, 1 defect position): 61 s on 16 vCPUs (AMD EPYC).", "r²SCAN relaxation in a fixed cell, 7 runs (4 k-points, spin-polarised): from 89 s (96 atoms, 6 steps) to 3.0 min (95 atoms, 12 steps) on 16 vCPUs (AMD EPYC), summing to 14 min.", "r²SCAN single point, 11 runs (spin-polarised): from 13 s (24 atoms, 48 k-points) to 2.6 min (95 atoms, 12 k-points) on 16 vCPUs (AMD EPYC), summing to 13 min.", "r²SCAN single point (24 atoms, 16 k-points, spin-polarised): 20 s on 4 vCPUs (AMD EPYC).", "Together these used 7.4 vCPU-hours.", "Its runs, timed or not, include those on the perfect crystal, but not any shared ones behind its element's energy."]}}